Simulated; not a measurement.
{"formula": "Y6Fe2Sn", "space_group": "Immm", "property": "relaxed structure and formation energy", "method": {"name": "r²SCAN", "program": "dft", "known_error": "On magnetic metals in our tests, it missed measured formation enthalpies by 0.08 eV per atom and volumes by 2% on average. Its competing phases and elements may have used any of our builds. Put on one zero, their energies agreed within 0.13 meV per atom in nine of ten, but about one magnetic run in fifty ended in another state."}, "notes": ["The values with spin–orbit coupling rest on a further run, with no atom moved and the spins started along c. All the others leave it out.", "The hull is built from a list of measured and predicted phases of these elements, in the same method. Most of those were relaxed by a learned potential and then loosely by DFT, which in a few left the potential's cell as it was.", "In our tests the cohesive energies of 22 transition metals missed by 0.4 eV per atom on average, and a compound carries its elements' errors in proportion.", "The states at the Fermi level are averaged over about 0.1 eV.", "A label such as Y1 counts that element's sites, in the structure's order.", "The formation energy is relative to hcp Y (ferromagnetic in r²SCAN, unlike the real metal; the moments lower that metal by about 40 meV per Y atom), ferromagnetic bcc Fe and grey Sn.", "Our list of phases has no other structure of this formula, so none was compared.", "r²SCAN puts the magnetic metals Cr, Fe and Co too low in energy beside many of their compounds, so one that has been made can seem unstable, most of all where that element is among its competing phases. In our tests, the formation energies of CoSb, Co₂P, Zr₂Co, HfCo₂, FeGe, FeSi and Cr₃Si lay about 0.1 to 0.2 eV per atom above measured ones, but those of Pt's alloys with Cr or Fe (CrPt₃, FePt, FePt₃ and Fe₃Pt) lay about as far below. r²SCAN puts grey tin, the reference for Sn, about 0.1 eV per atom too far below white tin, the metal (against the real difference in Mehl et al., arXiv:2010.07168). So a metal's formation energy can be about 0.1 eV too high for each Sn atom, as our fit to measured intermetallics also finds, with a wide scatter. That changes its energy above the hull only where elemental Sn is a competing phase.", "r²SCAN can give a metal moments that are too large, or that the real one lacks, and can choose the wrong order."], "caution": "Some of these results are doubtful; see the notes after them.", "structure": {"cell": {"a": 9.665, "b": 9.734, "c": 10.13}, "sites": [["Y", "8l", 0, 0.2879, 0.2323], ["Y", "8m", 0.2019, 0, 0.1852], ["Y", "8n", 0.2836, 0.3143, 0], ["Fe", "4g", 0, 0.1159, 0], ["Fe", "4i", 0, 0, 0.3915], ["Sn", "2b", 0, 0.5, 0.5], ["Sn", "2d", 0.5, 0, 0.5]], "relaxed_in": "r²SCAN", "before_relaxation": {"source": "a calculated one from the Alexandria database", "space_group": "Immm", "cell": {"a": 9.431, "b": 9.717, "c": 10.034}, "sites": [["Y", "8l", 0, 0.2937, 0.238], ["Y", "8m", 0.1855, 0, 0.1706], ["Y", "8n", 0.2808, 0.3161, 0], ["Fe", "4g", 0, 0.1667, 0], ["Fe", "4i", 0, 0, 0.3917], ["Sn", "2b", 0, 0.5, 0.5], ["Sn", "2d", 0.5, 0, 0.5]]}}, "values": {"formation_energy_eV_per_atom": -0.192, "energy_above_hull_meV_per_atom": 70, "cohesive_energy_eV_per_atom": 4.34, "band_gap_eV": 0.0, "states_at_fermi_level_per_eV_per_atom": 0.75, "unenhanced_sommerfeld_coefficient_mJ_per_K2_per_mol_of_atoms": 1.77, "density_g_per_cm3": 5.32, "volume_Å3_per_atom": 26.47, "magnetic_order": "ferromagnetic", "kind_of_order_is_decided_in_this_method": false, "net_moment_μB_per_formula_unit": 1.82, "formation_energy_with_spin_orbit_eV_per_atom": -0.193, "band_gap_with_spin_orbit_eV": 0.0, "states_at_fermi_level_with_spin_orbit_per_eV_per_atom": 0.76, "dimensions_of_bonding": 3, "is_polar": false, "nearest_neighbours_Å": {"Fe–Fe": 2.2, "Y–Fe": 2.86, "Y–Sn": 3.13}, "neighbours": {"Y1": "2 Fe at 2.89 and 3.23 Å, 2 Sn at 3.13 and 3.41 Å and 8 Y at 3.45 to 3.64 Å", "Y2": "3 Fe (1 at 2.86 and 2 at 2.93 Å), 1 Sn at 3.44 Å and 9 Y at 3.45 to 3.75 Å", "Y3": "3 Fe (2 at 2.98 and 1 at 3.35 Å), 2 Sn at 3.28 and 3.71 Å and 9 Y (2 at 3.57, 3 at 3.62 and 4 at 3.67 Å)", "Fe1": "1 Fe at 2.26 Å and 8 Y (2 at 2.89, 4 at 2.93 and 2 at 3.35 Å)", "Fe2": "1 Fe at 2.20 Å and 8 Y (2 at 2.86, 4 at 2.98 and 2 at 3.23 Å)", "Sn1": "12 Y (4 at 3.41, 4 at 3.44 and 4 at 3.71 Å) [icosahedron]", "Sn2": "8 Y (4 at 3.13 and 4 at 3.28 Å)"}, "shortest_distances_of_other_pairs_Å": {"Fe–Sn": 3.74}, "lowest_mixture_of_other_formulas": [{"formula": "Y", "share_of_atoms": 0.423}, {"formula": "Y5Sn3", "space_group": "P6_3/mcm", "share_of_atoms": 0.296, "formation_energy_eV_per_atom": -0.866, "structure_is_from": "the Materials Project"}, {"formula": "Y6Fe23", "space_group": "Fm-3m", "share_of_atoms": 0.28, "formation_energy_eV_per_atom": -0.017, "structure_is_from": "the Materials Project"}], "energy_above_that_mixture_meV_per_atom": 70}, "notes_on_the_results": {"notes": ["DFT reaches this structure both by itself and after a learned potential has taken the relaxation's first steps. No distortion of lower symmetry was looked for, except any that an order of spins or orbitals brings, so the crystal may be unstable against one.", "The crystal's relaxation moved far from the starting structure.", "The magnetic order is undecided, since the lowest states are too close to rank with confidence."]}, "run_times": {"relaxation_and_ground_state": ["The learned potential PET-OMat, first guess at the structure, which DFT may not use (18 atoms): 8 s on 4 vCPUs (Intel Xeon).", "r²SCAN single point, 3 runs (18 atoms): from 15 s (4×4×4 k-mesh, light settings) to 26 s (3×3×3 k-mesh, spin-polarised) on 4 vCPUs (AMD EPYC), summing to 66 s.", "r²SCAN single point, 31 runs (spin-polarised): from 10 s (18 atoms, 72 k-points, light settings) to 2.2 min (72 atoms, 16 k-points, light settings) on 16 vCPUs, summing to 19 min.", "r²SCAN relaxation, 3 runs (spin-polarised): from 32 s (18 atoms, 32 k-points, 8 steps) to 65 s (36 atoms, 54 k-points, 5 steps) on 16 vCPUs (AMD EPYC), summing to 2.4 min.", "r²SCAN single point with band energies (18 atoms, 192 k-points, bands at 107 k-points, spin-polarised): 60 s on 16 vCPUs (AMD EPYC).", "r²SCAN single point with density of states (18 atoms, 45 k-points, 360-point k-mesh for the density of states, spin-polarised): 67 s on 16 vCPUs (AMD EPYC).", "r²SCAN+SOC single point with density of states (18 atoms, 45 k-points, 360-point k-mesh for the density of states): 1.8 min on 16 vCPUs (AMD EPYC).", "Together these used 6.9 vCPU-hours."]}}